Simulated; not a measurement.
{"formula": "ScGaS3", "space_group": "Pnma", "property": "Seebeck coefficient against doping and temperature", "of": {"carriers": "holes"}, "method": {"name": "Boltzmann equation at a constant relaxation time, on r²SCAN's bands with spin–orbit coupling", "program": "The DFT code and BoltzTraP2 26.3.1", "known_error": "In our only tests with gaps over 1 eV in r²SCAN, on three oxides and TiCoSb, whose gaps reach 2.2 eV, it fell short of all 14 measured coefficients, typically by a third. Our checks add no k-points between the lines that a note describes, so a value can occasionally be off by several times what they show, above all where many bands cross near an edge, as in a supercell."}, "notes": ["Each mass is that of one parabolic band with as many holes and the same conductivity or Seebeck coefficient.", "The values without an axis are for grains of all orientations side by side.", "While one sign of carrier conducts, the coefficient depends on how the relaxation time changes with energy, and not on its length. The second set of values has scattering in proportion to the density of states, which in doped crystals missed measurements by more, nearly always falling short, and sometimes had the wrong sign.", "Doping only moves the Fermi level in the static crystal's bands, which is crude at 10²¹ per cm³. Phonon drag and polarons are left out, and whether the crystal can be so doped or so heated isn't calculated.", "The remaining notes are on the crystal's structure and ground state.", "The gap in r²SCAN is typically 20 to 30% too narrow, by our tests."], "caution": "Some of these results are doubtful; see the notes after them.", "structure": {"cell": {"a": 10.079, "b": 3.709, "c": 12.347}, "sites": [["Sc", "4c", 0.103, 0.25, 0.1149], ["Ga", "4c", 0.2689, 0.25, 0.7997], ["S", "4c", 0.0817, 0.25, 0.9017], ["S", "4c", 0.0995, 0.25, 0.3269], ["S", "4c", 0.2278, 0.25, 0.6181]], "relaxed_in": "r²SCAN", "starting_structure": "a guess, made by putting other elements into another crystal's structure, and relaxing or resizing it with learned potentials"}, "values": {"net_doping_per_cm3": [1e+18, 1e+19, 1e+20, 1e+21], "seebeck_coefficient_microvolt_per_K": {"300 K": [587, 391, 214, 87], "600 K": [710, 512, 318, 143], "900 K": [762, 564, 367, 178]}, "seebeck_coefficient_with_scattering_by_density_of_states_microvolt_per_K": {"300 K": [497, 301, 123, 54], "600 K": [624, 426, 237, 102], "900 K": [698, 500, 306, 140]}, "seebeck_coefficient_by_axis_microvolt_per_K": {"a": {"300 K": [615, 419, 244, 118], "600 K": [743, 545, 350, 160], "900 K": [776, 578, 379, 179]}, "b": {"300 K": [582, 386, 207, 76], "600 K": [699, 501, 307, 134], "900 K": [754, 556, 359, 174]}, "c": {"300 K": [593, 397, 219, 103], "600 K": [730, 532, 338, 167], "900 K": [786, 587, 390, 200]}}, "conductivity_over_relaxation_time_1e18_per_ohm_m_s": {"300 K": [0.021, 0.2, 1.9, 15], "600 K": [0.016, 0.16, 1.5, 14], "900 K": [0.014, 0.14, 1.4, 13]}, "conductivity_over_relaxation_time_by_axis_1e18_per_ohm_m_s": {"a": {"300 K": [0.0083, 0.082, 0.79, 8.7], "600 K": [0.0085, 0.085, 0.85, 8.9], "900 K": [0.0083, 0.083, 0.83, 8.2]}, "b": {"300 K": [0.048, 0.47, 4.3, 31], "600 K": [0.034, 0.34, 3.3, 28], "900 K": [0.029, 0.29, 2.8, 25]}, "c": {"300 K": [0.0053, 0.053, 0.49, 4.1], "600 K": [0.0045, 0.045, 0.45, 4.3], "900 K": [0.0044, 0.044, 0.44, 4.4]}}, "fermi_level_below_the_valence_band_top_eV": {"300 K": [-0.11, -0.05, 0.02, 0.13], "600 K": [-0.29, -0.17, -0.05, 0.11], "900 K": [-0.49, -0.31, -0.13, 0.07]}, "conductivity_mass_in_electron_masses": {"300 K": [1.4, 1.4, 1.5, 1.9], "600 K": [1.8, 1.8, 1.8, 2.1], "900 K": [2.0, 2.0, 2.1, 2.2]}, "seebeck_mass_in_electron_masses": {"300 K": [2.1, 2.1, 2.3, 3.1], "600 K": [2.7, 2.7, 2.7, 2.9], "900 K": [2.7, 2.7, 2.7, 2.6]}, "highest_power_factor_over_relaxation_time_1e10_W_per_m_K2_s": {"300 K": 12, "600 K": 28, "900 K": 40}, "doping_at_that_power_factor_per_cm3": {"300 K": 6e+20, "600 K": 9e+20, "900 K": 1e+21}, "seebeck_coefficient_at_that_power_factor_microvolt_per_K": {"300 K": 118, "600 K": 154, "900 K": 178}, "gap_of_these_bands_eV": 2.28}, "ground_state": {"method": "r²SCAN", "program": "dft", "energy_above_hull_meV_per_atom": 3, "magnetic_order": "none"}, "notes_on_the_results": {"notes": ["The bands have a gap of 2.28 eV, against a gap of 2.29 eV without spin–orbit coupling.", "The sums count the calculated bands' states within 1.2 eV of the band edges, with BoltzTraP2's limit on the Fermi function's argument (fd._FD_XMAX) set to 60. For the second set, our script finds the mean squared velocity at each energy in bins of 0.005 meV, on up to eight randomly shifted k-meshes.", "BoltzTraP2 interpolated the bands from 648 k-points that symmetry leaves distinct, and misses further points near the edges by about 1 meV. The crystal's lattice planes lie up to 12.3 Å apart, so each k-point near a band edge was put on a line of 16 across the zone, at right angles to those planes. As a check, the sums were repeated with lines of half as many, and with a Fourier series that is smoother from one line to the next, each time with other random shifts. That changes the given tables of Seebeck coefficients and conductivities by 4% or less, with a coefficient's size taken as at least 86 μV/K and at most 500.", "The highest power factor is sought among the dopings of 10¹⁷ to 10²¹ per cm³ that give the coefficient the carriers' own sign, and leave the Fermi level within 0.5 eV of the gap. At 900 K it is still rising at one of those limits."]}, "run_times": {"this_property": ["r²SCAN+SOC single point with band energies, 3 runs (20 atoms, 20 k-points): from 13 s (bands at 27 k-points) to 39 s (bands at 107 k-points) on 16 vCPUs (AMD EPYC), summing to 76 s.", "r²SCAN+SOC single point with band energies, 3 runs (20 atoms, 20 k-points): from 97 s (bands at 169 k-points) to 2.4 min (bands at 170 k-points) on 16 vCPUs (Intel Xeon), summing to 5.9 min.", "BoltzTraP2, band interpolation and Boltzmann transport, 3 runs (20 atoms, 22 bands): from 21 s to 23 s (both of those: 648 irreducible k-points) on 4 vCPUs (AMD EPYC), summing to 67 s.", "Together these used 2.0 vCPU-hours."]}}